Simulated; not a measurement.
{"formula": "Bi3Ga5O12", "space_group": "Ia-3d", "property": "point defect", "of": {"defect": "Ga on Bi's site"}, "method": {"name": "r²SCAN supercell at one k-point, searched from several starting structures in PBEsol, corrected for its size, and set against HSE06's band edges", "program": "VASP 6.6.1, with our DFT code for the band edges and the permittivity, and pydefect 0.10.1 for the correction"}, "notes": ["Charges from 0 to −2 were calculated, in a supercell of 80 atoms whose images lie 10.9 Å apart. There, at one mean-value k-point, away from Γ, VASP relaxed nine defect structures with PBEsol, and then, with r²SCAN, the best at each charge that the defect held. A relaxation stops, often at its first step in the second functional, once it is predicted to gain under 4 meV more in the first or 8 meV in the second, and that gain is counted. One that runs out of steps may have up to 50 meV left. The size correction (after Kumagai and Oba) uses a static permittivity of 54.", "Only the nearest neighbours are listed, so longer bonds may be left out. In such a compound of Bi, HSE06's gap may be too wide as well as too narrow, and the levels' depths err with it. The edges' error also passes into the formation energies of charged states, and of those with a shallow or localised carrier.", "The remaining notes are on the crystal's structure and ground state.", "With spin–orbit coupling a gap in r²SCAN is usually too narrow, so it needn't be nearer the real one than the gap without."], "caution": "Some of these results are doubtful; see the notes after them.", "structure": {"cell": {"a": 12.534}, "sites": [["Bi", "24c", 0.125, 0, 0.25], ["Ga", "16a", 0, 0, 0], ["Ga", "24d", 0.375, 0, 0.25], ["O", "96h", 0.0311, 0.0514, 0.6478]], "relaxed_in": "r²SCAN", "starting_structure": "a calculated one from the Alexandria database"}, "values": {"host_band_gap_eV": 4.41, "stable_charges": [0, -2], "further_charges_may_be_stable": true, "transition_levels": [{"charges": "0/-2", "above_valence_band_eV": 3.22, "below_conduction_band_eV": 1.19}], "formation_energy_with_fermi_level_at_valence_band_top_eV": {"0": 1.78, "-1": 5.25, "-2": 8.22}, "formation_energy_with_fermi_level_in_mid_gap_eV": 1.78, "growth_for_these_energies": {"favours_the_defect": "most", "chemical_potentials_from_elements_at_0_K_eV": {"Ga": -2.09, "Bi": 0.0}, "in_equilibrium_with": ["the phases into which the crystal would decompose, in its place", "solid Bi₂O₃ from the Materials Project", "solid Bi₂Ga₄O₉ from the Materials Project"]}, "capture_of_a_carrier": {"charge_before": -2, "captures": "hole", "zero_phonon_line_eV": 2.97, "relaxation_energy_eV": 1.53, "mean_phonon_energy_meV": 39, "huang_rhys_factor": 39.3, "classical_barrier_to_nonradiative_capture_eV": 0.34, "emission_peak_if_radiative_eV": 1.44, "emission_width_at_300_K_eV": 0.72}}, "ground_state": {"method": "r²SCAN", "program": "our DFT code", "energy_above_hull_meV_per_atom": 25, "magnetic_order": "none"}, "notes_on_the_results": {"notes": ["Aligned by the mean electrostatic potential, HSE06's valence-band top lies 0.55 eV below r²SCAN's, and its conduction-band bottom 0.21 eV above r²SCAN's, whose gap is 3.65 eV with the supercell's settings. These values leave out spin–orbit coupling, which narrows the ground state's gap by 0.59 eV. Unless it is said below, a deep level stays put while those edges move, so its depth changes by that edge's shift.", "The level (0/−2) takes more than one electron at once (negative U), and there the charge −1 lies 0.25 eV higher.", "At a charge of −2, it has 8 O at 2.56 to 2.67 Å and 2 Ga at 3.08 Å, where Bi had 8 O at 2.43 to 2.54 Å and 2 Ga at 3.13 Å. At a charge of 0, it has 6 O at 2.01 to 2.34 Å, where Bi had 8 O at 2.43 to 2.54 Å (of which 2 O are now 3.28 Å away), and lies 0.6 Å off the site.", "These energies put the crystal 25 meV per atom above its competing phases of other formulas, which is within the functional's error, so it is taken as level with them, which narrows the chemical potentials' range or fixes them.", "At a charge of −2 the defect can capture a hole from the valence-band top, which frees 2.97 eV. The atoms then move, by 5.2 amu^½ Å in mass-weighted distance, and give 1.53 eV to phonons, so the emission peaks at 1.44 eV. Of that relaxation, 0.37 eV is the correction for the cell's size, mostly for the ions' polarisation beyond it. The motion and its forces are only those within the cell. By the forces that set off that motion, the phonons' mean energy is 39 meV, and so the Huang–Rhys factor is 39. That makes the band 0.57 eV wide at half its height in the cold, and 0.72 eV at 300 K. The two states' parabolas cross 0.34 eV up, which is the classical barrier to capture without light. Any error in HSE06's gap passes into these energies. This capture is at the level (−1/−2), 2.97 eV above the valence-band top and 1.44 eV below the conduction-band bottom. That isn't among the levels above, since the state at a charge of −1 misses being stable by 0.25 eV where it comes nearest. In that state, with one unpaired electron and 52% of the atoms' spin on one Ga, it has 5 O at 2.09 to 2.59 Å, where Bi had 8 O at 2.43 to 2.54 Å (of which 3 O are now 2.63 to 3.15 Å away), and lies 0.5 Å off the site. Stiff modes rule the phonons' mean energy, so the Huang–Rhys factor is a lower bound. The hole is taken from its band's edge, though by this method it first traps itself in this crystal, by 0.39 eV, which would lower the zero-phonon line by as much. In our tests in GaN, this method's emission peaks were 0.15 to 0.9 eV too low.", "No run was made at a positive charge, since the search stops where PBEsol shows no level of the defect's own for more holes, so such a state isn't ruled out.", "O₂ is taken as no richer than at 1000 K and 1 bar, and all else is at 0 K. With the Fermi level less than 0.30 eV below the conduction-band bottom its energy is below zero, so it would form until it had pushed the Fermi level back.", "The remaining notes are on the crystal's structure and ground state.", "The ground state's band edges weren't searched for again with spin–orbit coupling, so its gap with that may be too wide.", "Without spin–orbit coupling, a wide gap in r²SCAN of an oxide of Bi is typically within about 10% of the measured edge of absorption."], "on_the_method": {"known_error": "This sort of defect wasn't checked systematically, but donors' levels deeper than 0.1 eV were 0.4 eV from measured ones on average, and anion vacancies' 0.6 eV; formation energies were 0.5 eV off for Schottky and Frenkel pairs, nearly all in halides, and a like calculation of neutral oxygen vacancies was 0.8 eV off."}}, "run_times": {"this_property": ["Our DFT code, r²SCAN single point (80 atoms, 3×3×3 k-mesh): 11 s on 16 vCPUs (AMD EPYC).", "Our DFT code, HSE06 single point with band energies (80 atoms, 2×2×2 k-mesh, bands at 2 k-points): 6.7 min on 32 vCPUs (Intel Xeon).", "Our DFT code, r²SCAN single point with band energies (80 atoms, 3×3×3 k-mesh, bands at 4 k-points): 14 s on 16 vCPUs (AMD EPYC).", "Our DFT code, r²SCAN DFPT Γ-point phonons, permittivity and Born charges with their ground state (80 atoms, 3×3×3 k-mesh, further k-points of its own for the field's response): 8.0 min on 16 vCPUs (AMD EPYC).", "pydefect, finite-size charge corrections, 10 runs: 2 to 3 s each on 4 vCPUs (AMD EPYC), summing to 26 s.", "Its runs, timed or not, include those on the perfect crystal, and any on an element, but not those behind its hull of competing phases."]}}